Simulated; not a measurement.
{"material": "P-6m2 TaN(10-10) on P6₃/mmc C(0001)", "family": "joints between two conductors", "design": {"substrate": "C P6_3/mmc", "film": "TaN P-6m2", "fit": 1}, "method": "One abrupt interface between two stoichiometric slabs in vacuum, at 0 K, with the film strained to the substrate. Indices are on the axes of each space group's standard setting. Each crystal was relaxed beforehand in r²SCAN+rVV10 in VASP. The learned potential PET-MAD ranked its faces and endings, and with D3 chose the arrangement, and but for magnetic metals and some other magnets set the film's thinning and inner displacements and each slab's far face, which DFT holds as they are. r²SCAN+rVV10 in our DFT code (PAW, 480 eV, dipole correction) relaxed up to 6 Å on each side of the interface, and the same atoms of each slab alone, for up to three pairs of endings. The values are those of the pair with the highest work of separation less the cost of its two cuts, which is the potential's less what the bare slabs gain in DFT.", "check_against_measurements": {"summary": "The works were compared with published values for 30 pairs. The 6 pairs of solid elements, whose values rest on estimated surface energies, were 0.27 J/m² off (root mean square), but the 24 of a metal on a carbide, nitride or boride, mostly measured as liquid drops and then raised by 28% (the median by which the solid metals' calculated surface energies exceed their liquids' measured surface tensions), were 1.3 J/m² too high on average, and their differences hardly beat predicting none (1.15 against 1.26 J/m²). The work functions of 41 faces, nearly all of elements, were 0.31 eV off, and 0.11 eV too low on average. Works between other compounds, and the distance, are unchecked. About a fifth of the library was added after this comparison: most of its magnets, ordered alloys and semimetals, every crystal of over 24 atoms, and those with Pr, Nd or a noble gas.", "properties": {"work of separation": {"bar": "missed, with an error in a change of 1.18 J/m², against a bar of 0.45 and 1.44 for predicting no change", "least_change_taken_as_resolved": "1.45 J/m²"}, "contact potential": {"bar": "missed, with an error in a change of 0.41 eV, against a bar of 0.30 and 0.82 for predicting no change", "least_change_taken_as_resolved": "0.45 eV"}}}, "warnings": ["Nothing tests how far the two crystals would react in time, or whether this interface could be grown. Other faces, endings or oxygen contents can give very different values."], "caution": "Some of these results are doubtful; see the notes after them.", "substrate": {"formula": "C", "space_group": "P6_3/mmc", "lattice_lengths_A": [2.456, 2.456, 6.64], "face": "(0001)", "cells_in_the_ending": 1, "outer_planes_before_relaxing": "C₂, C₂ at 3.3 Å", "bare_work_function_eV": 4.29}, "film": {"formula": "TaN", "space_group": "P-6m2", "lattice_lengths_A": [2.931, 2.931, 2.881], "face": "(10-10)", "cells_in_the_ending": 1, "outer_planes_before_relaxing": "N, Ta at 0.8 Å, N at 2.5 Å", "on_the_relaxed_bare_face": "each element's outermost atom lies at a depth of 0.0 Å for N and 0.6 Å for Ta", "note": "The lattice lengths are the unstrained crystal's, and the bare levels the strained film's.", "bare_work_function_eV": 5.42}, "fit": "3 cells of TaN(10-10) on 5 of C(0001), with [1-213] along [1-100], in 26.1 Å² and 70 atoms; the film is strained by +3.7% and −0.6% in the plane and −0.4% along its normal", "values": {"work_of_separation_J_per_m2": 0.45, "shortest_distance_across_A": 3.39, "contact_potential_eV": 1.13}, "standard_errors": {"contact_potential_eV": 0.16}, "definitions": {"work_of_separation_J_per_m2": "The energy to part the interface into two relaxed slabs, with the film still strained.", "shortest_distance_across_A": "The shortest distance between an atom of the substrate and one of the film.", "contact_potential_eV": "The film's work function less the substrate's, on the bare faces that join.", "standard_errors": "Rough allowances for tied endings, a field in a slab, charge in r²SCAN's bands or a semimetal's gap on the k-mesh. They aren't statistical, and leave out the method's own error."}, "search": ["the learned potential PET-MAD, with D3's dispersion, relaxed 32 placings, and has a work of separation of 0.31 J/m² for this one", "C ends, before relaxing and in one cell of its face, in C₂, C₂ at 3.3 Å", "TaN ends, before relaxing and in one cell of its face, in N, Ta at 0.8 Å, N at 2.5 Å"], "other_endings": [], "bonding": "shortest distance across 3.39 Å (N–C, the film's atom first); contacts within 1.17 times their covalent radii and 0.7 Å of both atoms' shortest: none", "structure": {"cell_A": [[0.0, 4.254, 0.0], [-6.14, -2.127, 0.0], [0.0, 0.0, 38.4]], "symbols": "C C C C C C C C C C C C C C C C C C C C C C C C C C C C C C C C C C C C C C C C Ta N Ta N Ta N Ta N Ta N Ta N Ta N Ta N Ta N Ta N Ta N Ta N Ta N Ta N Ta N", "substrate_atoms": 40, "positions_from_the_learned_potential_A": [[-4.93, -0.0, 6.86], [-4.93, 1.41, 6.86], [-4.92, -0.0, 10.36], [-3.69, 0.71, 10.36], [-4.89, 0.03, 13.84], [-4.89, 1.44, 13.84], [-4.87, 0.03, 17.28], [-3.64, 0.74, 17.29], [-2.48, -0.0, 6.86], [-2.48, 1.41, 6.86], [-2.46, -0.0, 10.36], [-1.23, 0.71, 10.36], [-2.44, 0.03, 13.83], [-2.44, 1.44, 13.83], [-2.42, 0.03, 17.29], [-1.19, 0.74, 17.29], [-3.7, 2.12, 6.86], [-3.7, -0.71, 6.86], [-3.69, 2.12, 10.36], [-2.46, 2.83, 10.36], [-3.66, 2.15, 13.83], [-3.66, -0.68, 13.83], [-3.64, 2.16, 17.28], [-2.42, 2.87, 17.29], [-0.02, -0.0, 6.86], [-0.02, 1.41, 6.86], [-0.01, -0.0, 10.36], [-4.92, -1.42, 10.36], [-6.12, -2.1, 13.84], [-6.12, -0.68, 13.84], [-6.1, -2.1, 17.28], [-4.87, -1.39, 17.28], [-1.25, 2.12, 6.86], [-1.25, 3.54, 6.86], [-1.23, 2.12, 10.36], [-0.01, 2.83, 10.36], [-1.21, 2.15, 13.83], [-1.21, 3.57, 13.83], [-1.19, 2.16, 17.29], [-6.1, 0.74, 17.28], [-4.46, -0.66, 31.54], [-0.36, 1.47, 30.75], [-5.48, -1.73, 29.07], [-1.39, 0.4, 28.22], [-4.46, -0.67, 26.54], [-0.37, 1.46, 25.7], [-5.48, -1.73, 24.01], [-1.39, 0.4, 23.19], [-0.37, 3.59, 21.42], [-0.37, 1.46, 20.82], [-2.41, 1.47, 31.54], [-4.46, 1.47, 30.75], [-3.44, 0.4, 29.07], [-5.48, 0.4, 28.22], [-2.42, 1.46, 26.54], [-4.46, 1.46, 25.7], [-3.44, 0.4, 24.01], [-5.48, 0.4, 23.19], [-4.46, -0.67, 21.42], [-4.46, 1.46, 20.82], [-0.36, 3.59, 31.54], [-2.41, -0.66, 30.75], [-1.39, 2.53, 29.07], [-3.44, 2.52, 28.22], [-0.37, 3.59, 26.54], [-2.41, -0.66, 25.7], [-1.39, 2.52, 24.01], [-3.44, 2.53, 23.19], [-2.42, 1.46, 21.41], [-2.41, -0.67, 20.82]], "relaxed_positions_A": [[-4.93, -0.0, 6.86], [-4.93, 1.41, 6.86], [-4.92, -0.0, 10.36], [-3.69, 0.71, 10.36], [-4.89, 0.05, 13.85], [-4.89, 1.47, 13.85], [-4.88, 0.02, 17.35], [-3.65, 0.73, 17.33], [-2.48, -0.0, 6.86], [-2.48, 1.41, 6.86], [-2.46, -0.0, 10.36], [-1.23, 0.71, 10.36], [-2.43, 0.05, 13.85], [-2.43, 1.47, 13.85], [-2.42, 0.02, 17.33], [-1.2, 0.73, 17.33], [-3.7, 2.12, 6.86], [-3.7, -0.71, 6.86], [-3.69, 2.12, 10.36], [-2.46, 2.83, 10.36], [-3.66, 2.18, 13.85], [-3.66, -0.66, 13.85], [-3.65, 2.15, 17.33], [-2.42, 2.86, 17.32], [-0.02, -0.0, 6.86], [-0.02, 1.41, 6.86], [-0.01, -0.0, 10.36], [-4.92, -1.42, 10.36], [-6.11, -2.07, 13.85], [-6.11, -0.66, 13.85], [-6.11, -2.11, 17.35], [-4.88, -1.4, 17.35], [-1.25, 2.12, 6.86], [-1.25, 3.54, 6.86], [-1.23, 2.12, 10.36], [-0.01, 2.83, 10.36], [-1.2, 2.18, 13.85], [-1.2, 3.6, 13.85], [-1.2, 2.15, 17.33], [-6.11, 0.73, 17.34], [-4.45, -0.66, 31.34], [-0.36, 1.47, 30.55], [-5.48, -1.73, 28.87], [-1.39, 0.4, 28.02], [-4.46, -0.67, 26.34], [-0.36, 1.46, 25.5], [-5.48, -1.73, 23.81], [-1.39, 0.4, 22.99], [-0.36, 3.59, 21.23], [-0.37, 1.46, 20.65], [-2.41, 1.47, 31.34], [-4.46, 1.47, 30.55], [-3.43, 0.4, 28.87], [-5.48, 0.4, 28.02], [-2.41, 1.46, 26.34], [-4.46, 1.46, 25.5], [-3.44, 0.4, 23.81], [-5.48, 0.4, 22.99], [-4.46, -0.66, 21.23], [-4.46, 1.46, 20.65], [-0.36, 3.59, 31.34], [-2.41, -0.66, 30.55], [-1.39, 2.53, 28.87], [-3.44, 2.52, 28.02], [-0.37, 3.59, 26.34], [-2.41, -0.66, 25.5], [-1.39, 2.53, 23.81], [-3.44, 2.53, 22.99], [-2.41, 1.46, 21.23], [-2.41, -0.66, 20.64]], "largest_force_eV_per_A": 0.034}, "notes_on_the_results": {"warnings": ["C has few states at its Fermi level, which its faces, strain or doping can therefore move, and it's calculated without spin–orbit coupling. On this k-mesh its slab shows a gap of 0.32 eV, within which that level is unsure, and the standard errors allow half of it."]}, "run_times": ["structure search with the learned potential PET-MAD and D3 (70 atoms): 168 s on 16 vCPUs (Intel Xeon).", "r²SCAN+rVV10 relaxation of a slab in our DFT code, 3 runs (30 to 70 atoms): 27 to 122 s each on 16 vCPUs (AMD EPYC).", "r²SCAN+rVV10 single point of a slab in our DFT code, 3 runs (30 to 70 atoms): 51 to 228 s each on 16 vCPUs (AMD EPYC)."]}